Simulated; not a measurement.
{"formula": "Sr3Si2As4", "space_group": "C2/c", "property": "point defect", "of": {"defect": "As vacancy", "site": ["As", "8f", 0.245, 0.4334, 0.2523]}, "method": {"name": "r²SCAN+rVV10 supercell at one k-point, searched from several starting structures in PBEsol, corrected for its size, and set against HSE06's band edges", "program": "VASP 6.6.1, with our DFT code for the band edges and the permittivity, and pydefect 0.10.1 for the correction", "known_error": "This sort of defect wasn't checked systematically, but donors' levels deeper than 0.1 eV were 0.4 eV from measured ones on average, and anion vacancies' 0.6 eV; formation energies were 0.5 eV off for Schottky and Frenkel pairs, nearly all in halides, and a like calculation of neutral oxygen vacancies was 0.8 eV off."}, "notes": ["Only the nearest neighbours are listed, so longer bonds may be left out.", "The remaining notes are on the crystal's structure and ground state.", "The gap in r²SCAN+rVV10 is typically 20 to 30% too narrow, by our tests."], "caution": "Some of these results are doubtful; see the notes after them.", "values": {"host_band_gap_eV": 1.49, "stable_charges": [1, 0], "further_charges_may_be_stable": true, "transition_levels": [{"charges": "+1/0", "above_valence_band_eV": 1.47, "below_conduction_band_eV": 0.03, "kind": "shallow donor"}], "formation_energy_with_fermi_level_at_valence_band_top_eV": {"+3": 1.02, "+2": 0.96, "+1": 0.86, "0": 2.33}, "formation_energy_with_fermi_level_in_mid_gap_eV": 1.61, "growth_for_these_energies": {"favours_the_defect": "most", "chemical_potentials_from_elements_at_0_K_eV": {"As": -0.74}, "in_equilibrium_with": ["elemental Si", "solid Sr₄SiAs₄ from the Materials Project"]}, "opposite_growth": {"chemical_potentials_from_elements_at_0_K_eV": {"As": -0.06}, "in_equilibrium_with": ["solid SiAs₂ from the Materials Project", "solid SrAs₃ from the Materials Project"], "adds_to_formation_energy_eV": 0.69}}, "structure": {"cell": {"a": 9.197, "b": 16.824, "c": 7.373, "beta": 122.49}, "sites": [["Sr", "4e", 0, 0.0582, 0.25], ["Sr", "4e", 0, 0.5655, 0.25], ["Sr", "4e", 0, 0.8136, 0.25], ["Si", "8f", 0.1514, 0.3209, 0.3441], ["As", "8f", 0.245, 0.4334, 0.2523], ["As", "8f", 0.2467, 0.1968, 0.2816]], "relaxed_in": "r²SCAN+rVV10", "starting_structure": "a measured one from the Crystallography Open Database"}, "ground_state": {"method": "r²SCAN+rVV10", "program": "our DFT code", "energy_above_hull_meV_per_atom": 0, "magnetic_order": "none"}, "notes_on_the_results": {"notes": ["Charges from +3 to −1 were calculated, in a supercell of 54 atoms whose images lie 10.5 Å apart. There, at one mean-value k-point, away from Γ, VASP relaxed ten defect structures with PBEsol, and then, with r²SCAN+rVV10, the best at each charge that the defect held. A relaxation stops, often at its first step in the second functional, once it is predicted to gain under 4 meV more in the first or 8 meV in the second, and that gain is counted. One that runs out of steps may have up to 50 meV left. The size correction (after Kumagai and Oba) uses a static permittivity of 13.2 to 15.1 by axis. Of two sites it is on the one that is lowest at a charge of +1, by 0.23 eV in PBEsol. Its other charges were started only there, and on another site its levels may differ.", "Aligned by the mean electrostatic potential, HSE06's valence-band top lies 0.21 eV below r²SCAN+rVV10's, and its conduction-band bottom 0.12 eV above r²SCAN+rVV10's, whose gap is 1.16 eV with the supercell's settings. Unless it is said below, a deep level stays put while those edges move, so its depth changes by that edge's shift.", "The level (+1/0) is shallow: no deeper state of its electron was found by a search that began in PBEsol, and a hydrogen-like model with a calculated band mass of 0.41 free-electron masses binds it by roughly 0.027 eV.", "At a charge of +1, its nearest Si (at first 2.33 Å away) moves about 0.25 Å inwards.", "At a charge of +3 it or the atoms near it can rearrange, but the best such structure that was found misses being stable by 0.15 eV where it comes nearest: one Si atom nearby moves 1.1 Å away from the site, and then has 1 Si at 2.27 Å and 3 As at 2.31 to 2.69 Å.", "No search was made for a distortion that traps its electron on the host's atoms, and one so light is taken to stay free.", "A separate search, for the crystal's doping limits, found this defect lower, with a formation energy at the valence-band top of 3.63 eV at a charge of −1, though perhaps on another site. So a stable charge or a level may be missing or wrong here."]}, "run_times": {"this_property": ["Our DFT code, r²SCAN single point (18 atoms, 3×3×3 k-mesh): 10 s on 4 vCPUs (AMD EPYC).", "Our DFT code, r²SCAN single point (18 atoms, 90 k-points): 10 s on 16 vCPUs (AMD EPYC).", "Our DFT code, r²SCAN single point with band energies (18 atoms, 3×3×3 k-mesh, bands at 66 k-points): 15 s on 16 vCPUs (AMD EPYC).", "Our DFT code, r²SCAN single point with band energies, 2 runs (18 atoms): 11 s (3×3×3 k-mesh, bands at 5 k-points) and 20 s (40 k-points, bands at 4 k-points) on 4 vCPUs (AMD EPYC).", "Our DFT code, HSE06 single point with band energies (18 atoms, 36 k-points, bands at 5 k-points): 3.0 min on 32 vCPUs (AMD EPYC).", "Our DFT code, r²SCAN DFPT Γ-point phonons, permittivity and Born charges with their ground state (18 atoms, 48 k-points, further k-points of its own for the field's response): 3.0 min on 16 vCPUs (AMD EPYC).", "pydefect, finite-size charge corrections, 11 runs: 2 to 3 s each on 4 vCPUs, summing to 23 s.", "Its runs, timed or not, include those on the perfect crystal, and any on an element, but not those behind its hull of competing phases."]}}